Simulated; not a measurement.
{"formula": "Ag2In2TeSe3", "space_group": "C2", "property": "point defect", "of": {"defect": "Te on Se's site", "site": ["Se", "4c", 0.2507, 0.2659, 0.7412]}, "method": {"name": "DD-RSH-CAM supercell at one k-point, with the atoms held where r²SCAN+rVV10 left them after a search in PBEsol, and corrected for its size", "program": "VASP 6.6.1, with our DFT code for the band gap and the permittivities, and pydefect 0.10.1 for the correction"}, "notes": ["Those differ slightly, which adds to the error of any difference between the runs, and can by itself fail a check.", "Charges from +2 to −2 were calculated, in a supercell of 48 atoms whose images lie 11.5 Å apart. There, at one mean-value k-point, away from Γ, VASP relaxed 14 defect structures with PBEsol, and then, with r²SCAN+rVV10, the best at each charge that the defect held. A relaxation stops, often at its first step in the second functional, once it is predicted to gain under 4 meV more in the first or 8 meV in the second, and that gain is counted. One that runs out of steps may have up to 50 meV left. The size correction (after Kumagai and Oba) uses a static permittivity of 10.2 to 10.9 by axis, from our DFT code's perturbation theory with r²SCAN. That functional gives this crystal a direct gap of only 0.44 eV, so the permittivity is a rough one, from a coarse k-mesh that avoids the points of high symmetry. Of two sites it is on the one that is lowest at a charge of 0, by 0.04 eV in PBEsol. Its other charges were started only there, and on another site its levels may differ.", "An electron that might trap itself beside it wasn't sought. Only the nearest neighbours are listed, so longer bonds may be left out.", "The remaining notes are on the crystal's structure and ground state.", "r²SCAN+rVV10 puts Cu's and Ag's filled d levels too high, so such a compound's gap is typically 0.6 to 1.1 eV too narrow, and can close."], "structure": {"cell": {"a": 13.485, "b": 6.165, "c": 6.248, "beta": 116.81}, "sites": [["Ag", "4c", 0.1331, 0, 0.8679], ["In", "4c", 0.1272, 0.5196, 0.3848], ["Te", "2a", 0, 0.2526, 0], ["Se", "2b", 0, 0.7603, 0.5], ["Se", "4c", 0.2507, 0.2659, 0.7412]], "relaxed_in": "r²SCAN+rVV10", "starting_structure": "a calculated one from the Open Quantum Materials Database"}, "values": {"host_band_gap_eV": 1.26, "stable_charges": [0], "transition_levels": []}, "ground_state": {"method": "r²SCAN+rVV10", "program": "our DFT code", "energy_above_hull_meV_per_atom": 8, "magnetic_order": "none"}, "notes_on_the_results": {"notes": ["VASP then ran DD-RSH-CAM on one of the defect's structures and on the perfect cell, with the atoms held. Those are the states that were stable in r²SCAN or might become so, and the hybrid hasn't tested any other charge. The valence-band top is the perfect cell's highest level, moved by r²SCAN's step from its k-point to the true top, and the gap of 1.3 eV is DD-RSH-CAM's by our DFT code. These values leave out spin–orbit coupling, which narrows the ground state's gap by 0.08 eV. DD-RSH-CAM's share of exact exchange falls from 100% at short range to 11% at long range, which is the inverse of the crystal's electronic permittivity, and is half way between at 0.4 Å.", "The defect is neutral at every Fermi level, with no level found in the gap. No positive state was found to be stable in the gap. No negative state was found to be stable in the gap.", "Counting from the valence-band top, the study from r²SCAN+rVV10's energies, in HSE06's gap of 0.9 eV, has no level in the gap.", "At a charge of 0, it has 2 Ag at 2.75 Å and 2 In at 2.77 Å, where Se had 2 In at 2.61 Å and 2 Ag at 2.65 Å."], "on_the_method": {"known_error": "This sort of defect wasn't checked systematically, but donors' levels deeper than 0.1 eV were 0.4 eV from measured ones on average, and anion vacancies' 0.2 eV."}}, "run_times": {"this_property": ["Our DFT code, r²SCAN DFPT permittivity and Born charges with their ground state (8 atoms, 180 k-points, further k-points of its own for the field's response): 4.2 min on 16 vCPUs (AMD EPYC).", "Our DFT code, RPA@r²SCAN dielectric matrix at one q-point with its ground state (8 atoms, 4 k-points, 967 empty bands, 150 eV screening cutoff): 25 s on 16 vCPUs (AMD EPYC).", "Our DFT code, DD-RSH-CAM single point (8 atoms, 75 k-points): 3.1 min on 16 vCPUs (AMD EPYC).", "Our DFT code, DD-RSH-CAM's screened stand-in single point with band energies (8 atoms, 75 k-points, bands at 1 k-point): 2.9 min on 16 vCPUs (AMD EPYC).", "Our DFT code, r²SCAN single point, 2 runs (8 atoms): 10 s (36 k-points) and 22 s (180 k-points) on 4 vCPUs (AMD EPYC).", "Our DFT code, r²SCAN single point with band energies (8 atoms, 96 k-points, bands at 180 k-points): 14 s on 16 vCPUs (AMD EPYC).", "Our DFT code, r²SCAN single point with band energies, 3 runs (8 atoms, 96 k-points): from 13 s (bands at 6 k-points) to 16 s (bands at 15 k-points) on 4 vCPUs (AMD EPYC), summing to 43 s.", "Our DFT code, HSE06 single point with band energies (8 atoms, 75 k-points, bands at 1 k-point): 2.5 min on 16 vCPUs (AMD EPYC).", "Our DFT code, HSE06 single point (8 atoms, 75 k-points): 1.9 min on 16 vCPUs (AMD EPYC).", "Our DFT code, r²SCAN single point with band energies (8 atoms, 75 k-points, bands at 4 k-points): 13 s on 4 vCPUs (AMD EPYC).", "Our DFT code, r²SCAN DFPT permittivity and Born charges with their ground state (8 atoms, 32 k-points): 1.9 min on 16 vCPUs (AMD EPYC).", "Our DFT code, r²SCAN DFPT Γ-point phonons with their ground state (8 atoms, 32 k-points): 12 min on 16 vCPUs (AMD EPYC).", "pydefect, finite-size charge corrections, 11 runs: 2 to 3 s each on 4 vCPUs, summing to 23 s.", "Its runs, timed or not, include those on the perfect crystal, and the semilocal search for the defect's structures."]}}